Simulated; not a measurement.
{"series": "Rh(111) | about 7.5 Cl atoms per nm² | another conductor", "what_changes": "that conductor, and with it the match of the lattices", "about": "These values are gathered from the members' own records, and the series may have further members that aren't given here. A pair of members is compared in the methods that have both. The methods disagree on it if two put it in opposite orders, each by more than any stated margin, and it's otherwise too close to tell if one is within that margin. Signs are counted likewise. A percentage is null where the mean size is within the margin. Agreement between methods doesn't show that they're right.", "quantities": [{"quantity": "the specific resistance at 300 K, in fΩ m²", "methods_and_checks": ["Landauer transmission at zero bias between perfect leads, by plane-wave DFT, with every method on one structure. The value is 1/G − (1/G₁ + 1/G₂)/2, where G₁ and G₂ are the ballistic conductances of the two leads alone. A join with foreign atoms is in the lowest form that was found with the conductors' faces free to rearrange, and not as a process would leave it. Leads of one conductor are aligned or twinned, so their clean join has no ordinary grain boundary and little or no resistance, whereas two conductors' has its own. Its values can differ twofold between nearly tied forms, or between repeats. This method missed its lab check. On sharp joins of 27 pairs of elemental metals, the main method differed from the resistances measured in cold, mostly sputtered multilayers by a factor of 1.8 on average, with 16 too high, and several off by over threefold. A magnet counted by a quarter of the sum of its two spins' resistances. Without the 4 pairs that mix most in those samples the mean factor was 1.6. Where two pairs' measurements differ by over 75%, it ordered them rightly 83% of the time. Through a layer of h-BN it was many orders of magnitude under the one measurement, whose transferred sheet may not have been in clean contact. We found no usable measurement for a conducting liner, a residue or a compound's join."], "members": [{"member": "Rh(111)", "note": "It has 7.1 per nm². From the bottom up, the repeat's layers of atoms around the Cl are 9 Rh / 4 Cl + 4 Rh / 9 Rh, with 2.3 and 2.3 Å between their mean heights. The plane there that the fewest bonds between the leads' atoms cross has 35% as many as in the lower crystal, counting a bond as fading from 2.77 to 3.09 Å. Other forms, in r²SCAN: 0.818 (0.06 J/m² higher) and 0.803 (0.08 J/m² higher).", "r²SCAN": 0.557, "PBEsol": 0.523, "LAK": 0.587}, {"member": "Ru(0001)", "note": "It has 7.1 per nm². 9:9 cells of Ru:Rh, with their closest rows 0° apart and strains of up to 0.3%. From the bottom up, the repeat's layers of atoms around the Cl are 9 Ru / 9 Ru / 4 Cl + 3 Rh / 9 Rh, with 2.1, 2.2 and 2.4 Å between their mean heights. The plane there that the fewest bonds between the leads' atoms cross has 28% as many as in the lower crystal, counting a bond as fading from 2.77 to 3.09 Å. Other forms, in r²SCAN: 1.18 (0.01 J/m² higher) and 1.09 (0.03 J/m² higher).", "r²SCAN": 1.15, "PBEsol": 1.06, "LAK": 1.24}], "agreement": {"margin": 0.02, "all methods": {"on_each_member's_sign": {"agree": 2, "disagree": 0}, "on_each_pair's_order": {"agree": 1, "disagree": 0}}, "PBEsol against r²SCAN": {"on_each_member's_sign": {"agree": 2, "disagree": 0}, "on_each_pair's_order": {"agree": 1, "disagree": 0}, "mean_difference": -0.062, "mean_absolute_difference_as_percent_of_the_mean_size": 7.3, "mean_absolute_difference_in_changes_between_members_as_percent_of_their_mean_size": 9.4}, "LAK against r²SCAN": {"on_each_member's_sign": {"agree": 2, "disagree": 0}, "on_each_pair's_order": {"agree": 1, "disagree": 0}, "mean_difference": 0.06, "mean_absolute_difference_as_percent_of_the_mean_size": 7.0, "mean_absolute_difference_in_changes_between_members_as_percent_of_their_mean_size": 10.1}}}, {"quantity": "the least work of separation that was found, with the foreign atoms free to take either face, in J/m²", "methods_and_checks": ["Plane-wave DFT, at 0 K, with the other methods as single points. A join with foreign atoms is in the lowest form that was found with the conductors' faces free to rearrange, and not as a process would leave it. Leads of one conductor are aligned or twinned, so their clean join has no ordinary grain boundary and little or no resistance, whereas two conductors' has its own. Its values can differ twofold between nearly tied forms, or between repeats. The work of separation is the least that was found for a cut at the join, with the foreign atoms free to take any place on either face, so a fast crack may need more. The leads' atoms only relax after each such move, though that can rebuild a face. None comes from or goes to the bulk on parting, so the faces keep any vacancies of the join. Works of adhesion missed our lab check, on 12 similar pairs, nearly all with Cu. Clean cells at 0 K differed from the measurements, most of which were made hot, by 99% of their size on average (10 too high)."], "members": [{"member": "Rh(111)", "note": "It has 7.1 per nm². From the bottom up, the repeat's layers of atoms around the Cl are 9 Rh / 4 Cl + 4 Rh / 9 Rh, with 2.3 and 2.3 Å between their mean heights. The plane there that the fewest bonds between the leads' atoms cross has 35% as many as in the lower crystal, counting a bond as fading from 2.77 to 3.09 Å.", "r²SCAN": 1.53, "PBEsol": 1.85, "RPBE": 0.69}, {"member": "Ru(0001)", "note": "It has 7.1 per nm². 9:9 cells of Ru:Rh, with their closest rows 0° apart and strains of up to 0.3%. From the bottom up, the repeat's layers of atoms around the Cl are 9 Ru / 9 Ru / 4 Cl + 3 Rh / 9 Rh, with 2.1, 2.2 and 2.4 Å between their mean heights. The plane there that the fewest bonds between the leads' atoms cross has 28% as many as in the lower crystal, counting a bond as fading from 2.77 to 3.09 Å.", "r²SCAN": 1.34, "PBEsol": 1.59, "RPBE": 0.62}], "agreement": {"margin": 0.05, "all methods": {"on_each_member's_sign": {"agree": 2, "disagree": 0}, "on_each_pair's_order": {"agree": 1, "disagree": 0}}, "PBEsol against r²SCAN": {"on_each_member's_sign": {"agree": 2, "disagree": 0}, "on_each_pair's_order": {"agree": 1, "disagree": 0}, "mean_difference": 0.285, "mean_absolute_difference_as_percent_of_the_mean_size": 19.9, "mean_absolute_difference_in_changes_between_members_as_percent_of_their_mean_size": 36.8}, "RPBE against r²SCAN": {"on_each_member's_sign": {"agree": 2, "disagree": 0}, "on_each_pair's_order": {"agree": 1, "disagree": 0}, "mean_difference": -0.78, "mean_absolute_difference_as_percent_of_the_mean_size": 54.4, "mean_absolute_difference_in_changes_between_members_as_percent_of_their_mean_size": 63.2}}}]}